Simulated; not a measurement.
{"formula": "SrTiV2O8", "space_group": "C2/m", "property": "orbital make-up of the electronic states", "method": {"name": "r²SCAN, with Löwdin's projections of the states", "program": "our DFT code", "known_error": "In our tests on 61 crystals, our DFT code and VASP agreed within 0.05 eV on a centre and 1 point on a share nine times in ten, but another choice of orbitals often changes a share by 10 to 60% of itself, and typically moves a centre by 0.1 eV, or by 0.3 for an early metal's d and 0.7 for a metal's p."}, "notes": ["Our DFT code projects the states on free atoms' orbitals, made orthogonal by Löwdin's method, and our own script averages over energy, so counts and shares are approximate.", "A shell's centre is the mean energy of the middle 80% of its filled states, over all its element's atoms, and its marks are the means around their 10% and 90% points. Its count includes its share of the bonds, so a formally empty shell has one too.", "What a shell has below the lowest energy that is counted, as in the 2s bands of N, O and F, is left out, so its count can be short.", "Energies are from the valence-band top, and states are counted down to −12 eV. A shell may have gaps between its marks, so its centre is a mean and needn't be a level. Weight in a distant band can pull a mark far out, and the centre too.", "The shares of the highest filled and the lowest empty state are means over any states that are degenerate with them. Those within 0.3 eV can differ, since a flatter band nearby can outweigh that state.", "The rest of the states lies in shells that aren't named, such as most elements' outer s, or in no orbital, as between the atoms. Most metals' empty p shells aren't projected on, so their neighbours' counts and shares take in part of that weight.", "The empty d shell of Sr is projected on for the shares, and not for the counts.", "The d shell of Sr is wide enough to take in part of the neighbours' states, so its weight in the filled states can be too high.", "The remaining notes are on the crystal's structure and ground state.", "In our tests on thirteen oxides of pentavalent V, the gap in r²SCAN was from 13% narrower than the measured one to 30% wider, and more often wider."], "caution": "The crystal's structure or ground state is in some doubt; see the notes after the results.", "values": {"filled_shells": {"Ti 3d": {"electrons_per_atom": 1.9, "centre_eV": -3.29, "lower_mark_eV": -4.2, "upper_mark_eV": -1.4}, "V 3d": {"electrons_per_atom": 2.9, "centre_eV": -3.05, "lower_mark_eV": -4.1, "upper_mark_eV": -1.7}, "O 2p": {"electrons_per_atom": 4.8, "centre_eV": -2.06, "lower_mark_eV": -3.9, "upper_mark_eV": -0.5}}, "shares_within_0.3_eV_of_the_valence_band_top_percent": {"O 2p": 97, "V 3d": 1, "the rest": 1}, "shares_within_0.3_eV_of_the_conduction_band_bottom_percent": {"Ti 3d": 50, "V 3d": 41, "O 2p": 7, "the rest": 1}, "shares_of_the_highest_filled_state_percent": {"O 2p": 99, "the rest": 1}, "shares_of_the_lowest_empty_state_percent": {"Ti 3d": 49, "V 3d": 45, "O 2p": 4, "Sr 4d": 1, "the rest": 1}}, "structure": {"cell": {"a": 8.569, "b": 5.608, "c": 7.175, "beta": 91.98}, "sites": [["Sr", "2a", 0, 0, 0], ["Ti", "2c", 0, 0, 0.5], ["V", "4i", 0.367, 0, 0.7182], ["O", "4i", 0.2213, 0, 0.5523], ["O", "4i", 0.2962, 0, 0.9287], ["O", "8j", 0.022, 0.2403, 0.3037]], "relaxed_in": "r²SCAN", "starting_structure": "a calculated one, made by putting other elements into a structure from the Materials Project or the Crystallography Open Database and relaxing it with the learned potential PET-OMat"}, "ground_state": {"method": "r²SCAN", "program": "our DFT code", "energy_above_hull_meV_per_atom": 5, "magnetic_order": "none"}, "notes_on_the_results": {"notes": ["The remaining notes are on the crystal's structure and ground state.", "The crystal lies 5 meV per atom above another structure of this formula, one built by analogy with a form of SrTiP₂O₈, in space group C2/c."]}, "run_times": {"this_property": ["Our DFT code, r²SCAN single point with density of states, 2 runs (12 atoms, 144 k-points, 1,152-point k-mesh for the density of states): 24 to 31 s each on 16 vCPUs (AMD EPYC).", "Of these, the runs added for the analysis of the shells (methods run: r²SCAN) used 6.4 vCPU-minutes.", "Of these, the runs added for the analysis of the band edges (methods run: r²SCAN) used 8.3 vCPU-minutes.", "A calculation may also rest on runs that weren't added for it."]}}